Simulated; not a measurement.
{"formula": "Ca4MnO5", "space_group": "I4/m", "property": "effective masses", "method": {"name": "r²SCAN+U without spin–orbit coupling or phonons, as the bare bands' conductivity masses, averaged over each edge's carriers at 300 K", "program": "The DFT code and BoltzTraP2 26.3.1"}, "notes": ["A carrier's mass is the harmonic mean over directions.", "The distance to the next band is the least at one k-point, among the states within 0.1 eV of the edge.", "The moments are held in their order, which a real crystal may have lost at 300 K. Another order, even of nearly the same energy, can halve or double a heavy mass.", "Values are capped at 50 mₑ. A heavier mass is only rough, and the interpolation's noise can make it far too light.", "The magnetic cell is 4 times as large as the crystal's primitive cell. That folds the bands, so the next band can be the same one, brought from another wavevector.", "These masses can depend strongly on the U, and with the same U two codes differed by a quarter in one of our tests. Real carriers in such a crystal may hop as small polarons, which are left out.", "The remaining notes are on the crystal's structure and ground state.", "In our tests on oxides of divalent Mn or Ni, the gap in r²SCAN with a U was mostly too narrow, by up to 1.8 eV.", "r²SCAN+U can choose the wrong magnetic order, or give one to a crystal that really has none."], "caution": "Some of these results are doubtful; see the notes after them.", "values": {"electron_mass_mₑ": 0.75, "electron_masses_by_direction_mₑ": {"in the ab plane": 0.73, "along c": 0.78}, "electron_density_of_states_mass_mₑ": 1.7, "effective_density_of_conduction_states_at_300_K_per_cm3": 5.5e+19, "distance_to_the_next_conduction_band_of_its_spin_eV": 0.0, "hole_mass_mₑ": 49, "hole_masses_by_direction_mₑ": {"in the ab plane": 35, "along c": "over 50"}, "hole_density_of_states_mass_mₑ": 23, "effective_density_of_valence_states_at_300_K_per_cm3": 2.7e+21, "distance_to_the_next_valence_band_of_its_spin_eV": 0.0}, "structure": {"cell": {"a": 7.456, "c": 4.746}, "sites": [["Ca", "8h", 0.2027, 0.3994, 0], ["Mn", "2a", 0, 0, 0], ["O", "2b", 0, 0, 0.5], ["O", "8h", 0.0959, 0.7076, 0]], "relaxed_in": "r²SCAN+U (U = 1.7 eV on Mn)", "starting_structure": "a calculated one from the Alexandria database"}, "ground_state": {"method": "r²SCAN+U", "program": "dft", "energy_above_hull_meV_per_atom": 16, "magnetic_order": "antiferromagnetic"}, "notes_on_the_results": {"notes": ["Holes: 34.7 mₑ in the ab plane and 250 along c, with a harmonic mean of 48.8. Their density-of-states mass, with all bands and valleys, is 22.7 mₑ. At the edge's own wavevector, the next band of its spin lies 0.05 eV lower. Among the states within 0.1 eV of the edge, that vertical distance falls to zero."], "on_the_method": {"known_error": "We have no test on magnets or on bands as narrow as its holes', whose masses depend strongly on the functional and the U, and whose real carriers often hop as small polarons."}}, "run_times": {"this_property": ["r²SCAN+U single point with band energies, 9 runs (40 atoms, 96 k-points, spin-polarised): from 25 s (bands at 1 k-point) to 3.7 min (bands at 254 k-points) on 16 vCPUs (AMD EPYC), summing to 18 min.", "BoltzTraP2, band interpolation and Boltzmann transport (40 atoms, 14 bands, 421 irreducible k-points): 14 s on 4 vCPUs (AMD EPYC).", "Together these used 4.9 vCPU-hours."]}}